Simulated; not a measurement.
{"formula": "Sr2CrN3", "space_group": "P-1", "property": "point defect", "of": {"defect": "interstitial H"}, "method": {"name": "r²SCAN supercell at one k-point, searched from several starting structures in PBEsol, corrected for its size, and set against HSE06's band edges", "program": "VASP 6.6.1, with our DFT code for the band edges and the permittivity, and pydefect 0.10.1 for the correction", "known_error": "Hydrogen's levels were 0.07 eV from measured ones on average in eight semiconductors; formation energies were 0.5 eV off for Schottky and Frenkel pairs, nearly all in halides, and a like calculation of neutral oxygen vacancies was 0.8 eV off."}, "notes": ["Charges from +1 to −1 were calculated, in a supercell of 60 atoms whose images lie 9.5 Å apart. There, at one mean-value k-point, away from Γ, VASP relaxed 13 defect structures with PBEsol, and then, with r²SCAN, the best at each charge that the defect held. A relaxation stops, often at its first step in the second functional, once it is predicted to gain under 4 meV more in the first or 8 meV in the second, and that gain is counted. One that runs out of steps may have up to 50 meV left. The size correction (after Kumagai and Oba) uses a static permittivity of 14.7 to 16.5 by axis.", "H₂ is taken as no richer than at 1000 K and 1 bar, and all else is at 0 K.", "Only its likeliest places were calculated, so a lower one may have been missed. Only the nearest neighbours are listed, so longer bonds may be left out."], "structure": {"cell": {"a": 5.716, "b": 5.952, "c": 6.644, "alpha": 72.94, "beta": 67.99, "gamma": 64.38}, "sites": [["Sr", "2i", 0.0839, 0.1851, 0.1699], ["Sr", "2i", 0.3416, 0.557, 0.3032], ["Cr", "2i", 0.3617, 0.0575, 0.6819], ["N", "2i", 0.1327, 0.3542, 0.7372], ["N", "2i", 0.3089, 0.9163, 0.4923], ["N", "2i", 0.4003, 0.8377, 0.909]], "relaxed_in": "r²SCAN", "starting_structure": "a measured one from the Crystallography Open Database"}, "values": {"host_band_gap_eV": 1.95, "stable_charges": [1, -1], "transition_levels": [{"charges": "+1/-1", "above_valence_band_eV": 1.24, "below_conduction_band_eV": 0.71}], "formation_energy_with_fermi_level_at_valence_band_top_eV": {"+1": 0.13, "-1": 2.62}, "formation_energy_with_fermi_level_in_mid_gap_eV": 1.1, "growth_for_these_energies": {"favours_the_defect": "most", "chemical_potentials_from_elements_at_0_K_eV": {"H": -0.71}, "in_equilibrium_with": ["H₂ gas at 1000 K and 1 bar"]}}, "ground_state": {"method": "r²SCAN", "program": "our DFT code", "energy_above_hull_meV_per_atom": 0, "magnetic_order": "none"}, "notes_on_the_results": {"notes": ["Aligned by the mean electrostatic potential, HSE06's valence-band top lies 0.69 eV below r²SCAN's, and its conduction-band bottom 0.34 eV above r²SCAN's, whose gap is 0.93 eV with the supercell's settings. Unless it is said below, a deep level stays put while those edges move, so its depth changes by that edge's shift.", "The level (+1/−1) takes more than one electron at once (negative U), and there the charge 0 lies 0.27 eV higher with its electron self-trapped (and its self-interaction taken out).", "At a charge of +1, it has 1 N at 1.05 Å. At a charge of −1, it has 4 Sr at 2.27 to 2.38 Å and 4 N at 2.51 to 2.72 Å.", "The following capture's numbers are only for information, and aren't settled, since one of its two states is never stable. At a charge of 0 the defect can capture a hole from the valence-band top, which frees 1.52 eV. The atoms then move, by 1.6 amu^½ Å in mass-weighted distance, and give 0.48 eV to phonons, so the emission peaks at 1.03 eV. Of that relaxation, 0.18 eV is the correction for the cell's size, mostly for the ions' polarisation beyond it. The motion and its forces are only those within the cell. By the forces that set off that motion, the phonons' mean energy is 94 meV, and so the Huang–Rhys factor is 5.2. That makes the band 0.50 eV wide at half its height in the cold, and 0.52 eV at 300 K. The two states' parabolas cross 0.55 eV up, which is the classical barrier to capture without light. Any error in HSE06's gap passes into these energies. This capture is at the level (+1/0), 1.52 eV above the valence-band top and 0.43 eV below the conduction-band bottom. That isn't among the levels above, since the state at a charge of 0 misses being stable by 0.27 eV where it comes nearest. In that state the electron traps itself. It is shared by two Cr that were already bonded, and hold 42% and 21% of its orbital. Their bond stays at 2.48 Å. The first Cr's 4 bonds to N, of 1.68 to 1.89 Å, lengthen by between 0.01 and 0.06 Å.", "With the Fermi level at the valence-band top, the formation energy is 1.65 eV at a charge of 0. By these runs that charge is never stable.", "The remaining notes are on the crystal's structure and ground state.", "At its size, the gap in r²SCAN is typically 20 to 40% too narrow, by our tests, and can be under half the real one."]}, "run_times": {"this_property": ["Our DFT code, r²SCAN single point (12 atoms, 48 k-points): 9 s on 4 vCPUs (AMD EPYC).", "Our DFT code, HSE06 single point with band energies (12 atoms, 100 k-points, bands at 6 k-points): 2.6 min on 16 vCPUs (AMD EPYC).", "Our DFT code, r²SCAN single point with band energies (12 atoms, 100 k-points, bands at 4 k-points): 16 s on 4 vCPUs (AMD EPYC).", "Our DFT code, r²SCAN DFPT Γ-point phonons, permittivity and Born charges with their ground state (12 atoms, 120 k-points, further k-points of its own for the field's response): 59 s on 16 vCPUs (AMD EPYC).", "pydefect, finite-size charge corrections, 20 runs: 2 to 3 s each on 4 vCPUs (Intel Xeon), summing to 45 s.", "Its runs, timed or not, include those on the perfect crystal, and any on an element, but not those behind its hull of competing phases."]}}